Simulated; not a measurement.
{"material": "amorphous SiO₂/largely crystalline HfO₂ with an oxide layer of 75% Tc and 25% Zr", "family": "dipole layers between amorphous silica and largely crystalline hafnia", "design": {"dopant": "Tc", "codopant": "Zr", "share": 25}, "added_cations_1e14_per_cm2": {"Tc": 5.44, "Zr": 1.81}, "method": "Learned potentials made this structure. NEP89 quenched the two films, and PET-MAD relaxed them, and then, with every mass set to 25 u, melted the middle of the stack at 5000 K, held it at 3200 K for 4.5 ps, cooled it to 1400 K in 9 ps and then to 100 K, and relaxed it. r²SCAN at 500 eV (PAW, Γ point, dipole correction) then relaxed it for up to 12 steps, towards 0.12 eV/Å. Atoms tagged 0 stayed where the potentials put them, and those tagged 2 moved as one body. The undoped stacks' and crystalline oxides' values were calculated beforehand in the DFT code, with the same PAW files. A threshold shift is the vacuum step of a blank, which is the same stack with a layer of HfO₂, less this stack's. In trials with Tc alone, no chain of bonds joined the silica to the hafnia in 8 of 11 cells. The shift of such a cell is that of two separate faces with the oxide between them, and not of a bonded gate stack.", "check_against_measurements": "This method missed its check: for six elements, differences between mean shifts were 0.32 V off, where 0.25 was allowed and predicting no change gives 0.44. That supports a large change's direction, and not its size. The other quantities are unchecked. No measured shift was compared for Tc. No measured shift was compared for Zr.", "limits": "There is no silicon channel, gate metal or fixed charge, and the layer was put at the interface by hand. The potentials have no explicit long-range electrostatics. PET-MAD's energies favour large dipoles more than r²SCAN's do, so it probably exaggerates differences between layers. The slab's free faces can set its gap. The melt's height is fixed by an assumed volume for each oxide, which the added thickness mostly repeats.", "note": "This is one small glass. Its step scatters from glass to glass by 0.6 to 1.2 V, depending on the layer, so only the mean of many is a prediction. A state's shares are as the DFT code divides it among the atoms, and another division would give other shares.", "zero_of_the_shifts": "The blank only adds HfO₂ to HfO₂, which should shift nothing, yet its vacuum step lies 0.26 ± 0.05 V from that of the stack with no layer, for an unknown cause. So the zero of these shifts is unsure by about that much, and those from the blank were mostly more negative than the measured ones. This layer's mean shift is negative from the blank and positive from the stack with no layer, so the calculation doesn't show which way it moves a threshold.", "r2SCAN": {"vacuum_step_hafnia_less_silica_eV": -1.302, "slab_gap_eV": 1.03, "highest_filled_state_shares": {"O": 0.96, "Si": 0.0, "Hf": 0.03, "Tc": 0.01, "Zr": 0.01}, "lowest_empty_state_shares": {"O": 0.5, "Si": 0.0, "Hf": 0.03, "Tc": 0.47, "Zr": 0.0}, "threshold_shift_V": 0.2, "largest_force_left_eV_per_angstrom": 0.118, "dopants": {"Tc": {"effective_coordination_number": 4.39, "oxygen_bond_angstrom": 1.765, "share_of_its_oxygens_on_Si": 0.1, "share_of_its_oxygens_on_Hf": 0.59}, "Zr": {"effective_coordination_number": 4.79, "oxygen_bond_angstrom": 2.045, "share_of_its_oxygens_on_Si": 0.25, "share_of_its_oxygens_on_Hf": 0.5}}, "Si_O_Si_bridges": 45, "oxygens_on_one_Si": 6, "O_O_bonds": 0}, "structure_from_the_learned_potentials": {"cell_angstrom": [10.5, 10.5, 31.0], "elements": "O Si O Si O O Si Si O Si O Si O O O O Si O O O O Si Si O O O Si O O O O O Si O O O O Si O O O O Si O O Si Si Si O O O Si O O Si O O O O O O Si Si O O O O O Si Si Si Si O O O O O Hf O Hf O Hf O O O O Hf O O O Hf O O O Hf Hf O O O O O Hf O O O Hf O O O O O Hf Hf Hf Hf Hf Hf O O Hf O O O O Hf Hf O Hf O O Hf O Hf O O O O Hf Hf Hf O O O O O O O O O O O Tc O O O O O O O O O O Tc Tc O O O O Tc O Tc O O O Zr Zr Tc", "tags": "110001111000001110101000011001101010100010010100000011001001111111111100121211121111221212211211111221221222122112122122212212122222111122121211111111111111111111111111111111111", "positions_angstrom": [[1.259, 8.488, 14.703], [6.686, 2.402, 11.014], [5.775, 4.204, 5.342], [0.482, 7.724, 5.985], [7.397, 4.171, 7.352], [2.692, 3.782, 9.796], [5.283, 0.146, 10.002], [4.864, 5.969, 14.891], [6.309, 3.745, 11.821], [7.151, 4.893, 5.905], [1.87, 5.605, 8.221], [2.647, 4.184, 8.231], [4.549, 8.046, 6.243], [10.038, 4.964, 7.217], [6.862, 2.667, 9.422], [7.74, 5.311, 9.932], [6.551, 6.395, 9.583], [0.224, 9.252, 5.441], [7.455, 7.76, 9.633], [6.677, 8.81, 7.356], [5.514, 1.276, 11.14], [1.114, 0.074, 5.894], [10.056, 5.0, 5.586], [2.691, 8.866, 8.146], [0.391, 0.531, 7.262], [1.297, 4.32, 12.123], [2.615, 3.729, 11.419], [0.072, 7.45, 7.561], [1.223, 1.496, 5.112], [10.233, 5.996, 9.735], [0.246, 1.45, 11.775], [8.544, 4.627, 5.081], [3.148, 9.92, 9.301], [0.797, 4.043, 5.105], [2.753, 2.127, 11.715], [3.434, 2.932, 5.397], [6.765, 10.247, 9.517], [5.918, 7.465, 6.874], [4.088, 4.281, 7.496], [10.306, 6.548, 5.103], [5.66, 5.759, 13.477], [8.363, 1.619, 7.447], [0.286, 5.98, 8.241], [9.643, 3.54, 10.389], [2.669, 10.062, 5.947], [9.211, 5.089, 10.604], [9.507, 0.617, 8.069], [7.537, 9.067, 8.702], [5.611, 6.534, 8.167], [2.092, 7.518, 5.933], [8.942, 9.605, 8.174], [4.738, 3.371, 6.299], [8.092, 1.808, 11.568], [9.75, 1.117, 9.552], [7.131, 2.637, 7.836], [1.788, 3.089, 7.359], [9.453, 5.422, 12.182], [5.706, 2.26, 7.07], [6.842, 6.506, 5.937], [10.409, 0.588, 16.454], [4.214, 0.586, 8.802], [9.53, 2.001, 10.86], [5.366, 5.055, 12.041], [5.529, 6.126, 10.815], [3.847, 4.53, 12.053], [2.088, 10.237, 12.601], [5.769, 3.422, 17.753], [1.889, 0.1, 10.08], [1.735, 0.917, 11.492], [0.101, 4.735, 13.18], [1.808, 2.898, 5.721], [3.081, 8.616, 6.581], [2.162, 8.161, 22.199], [1.949, 8.979, 25.915], [3.459, 4.851, 20.751], [5.45, 8.977, 25.911], [5.384, 7.903, 22.067], [0.503, 7.182, 21.805], [1.716, 4.339, 18.705], [3.7, 2.579, 25.477], [10.467, 5.284, 20.725], [3.847, 1.341, 21.708], [4.556, 4.362, 15.392], [9.029, 2.738, 21.857], [3.702, 4.049, 24.086], [7.202, 4.048, 24.095], [5.316, 4.011, 20.355], [1.958, 6.536, 25.859], [1.941, 0.595, 22.19], [0.199, 4.052, 24.098], [7.199, 2.575, 25.481], [1.867, 6.564, 20.18], [5.448, 0.113, 22.237], [8.949, 6.535, 25.866], [3.584, 6.857, 21.724], [0.156, 1.386, 21.735], [3.654, 1.965, 16.519], [8.063, 1.367, 17.815], [8.948, 1.102, 14.366], [1.953, 3.728, 25.907], [7.204, 1.323, 23.895], [8.889, 9.359, 20.473], [3.708, 6.577, 23.901], [0.192, 1.326, 23.9], [1.336, 3.067, 21.143], [5.452, 5.166, 24.383], [0.197, 9.297, 24.101], [7.203, 6.575, 23.904], [5.804, 8.92, 18.368], [3.698, 9.297, 24.094], [8.948, 3.726, 25.915], [3.413, 0.91, 18.463], [4.967, 7.089, 18.006], [3.701, 7.828, 25.488], [5.487, 9.218, 20.508], [0.199, 7.831, 25.494], [8.95, 5.167, 24.391], [5.433, 2.631, 22.022], [5.451, 1.283, 25.847], [7.2, 7.827, 25.491], [3.699, 1.322, 23.895], [3.06, 6.822, 17.424], [7.202, 9.295, 24.097], [5.451, 6.533, 25.86], [10.253, 1.676, 18.085], [0.198, 2.579, 25.485], [5.613, 5.346, 22.012], [5.451, 10.411, 24.378], [0.202, 6.578, 23.909], [8.948, 8.978, 25.919], [1.948, 10.414, 24.384], [5.447, 3.725, 25.908], [7.19, 6.771, 21.817], [7.086, 0.205, 20.29], [5.497, 0.816, 17.859], [1.868, 5.541, 22.356], [1.948, 1.287, 25.852], [8.948, 10.415, 24.385], [7.161, 1.562, 21.77], [1.953, 5.168, 24.385], [4.044, 7.789, 19.869], [8.946, 1.284, 25.858], [1.644, 1.748, 18.514], [8.98, 0.142, 22.225], [6.256, 2.171, 15.347], [5.454, 5.537, 19.055], [10.023, 9.028, 12.582], [3.867, 10.473, 20.227], [2.603, 9.684, 17.984], [9.987, 3.43, 13.881], [0.608, 7.453, 17.21], [7.086, 10.405, 17.69], [8.617, 5.186, 22.28], [5.644, 6.619, 16.127], [10.016, 0.7, 19.947], [8.386, 9.391, 18.389], [0.62, 5.722, 14.356], [3.415, 6.602, 14.676], [9.608, 3.451, 19.285], [7.106, 9.974, 16.085], [4.017, 2.462, 19.913], [1.261, 1.552, 14.414], [1.116, 8.767, 12.991], [10.245, 1.892, 15.081], [7.826, 5.565, 20.048], [9.056, 7.857, 21.991], [4.275, 9.386, 10.423], [0.204, 8.496, 20.099], [5.095, 2.91, 16.296], [7.2, 3.15, 20.349], [1.71, 4.624, 20.341], [10.112, 3.051, 16.504], [1.691, 7.493, 12.082], [7.237, 8.133, 20.348], [1.69, 6.701, 15.748], [1.753, 8.069, 18.678], [8.79, 4.22, 20.61]]}, "structure_after_r2SCAN": {"cell_angstrom": [10.5, 10.5, 31.0], "elements": "O Si O Si O O Si Si O Si O Si O O O O Si O O O O Si Si O O O Si O O O O O Si O O O O Si O O O O Si O O Si Si Si O O O Si O O Si O O O O O O Si Si O O O O O Si Si Si Si O O O O O Hf O Hf O Hf O O O O Hf O O O Hf O O O Hf Hf O O O O O Hf O O O Hf O O O O O Hf Hf Hf Hf Hf Hf O O Hf O O O O Hf Hf O Hf O O Hf O Hf O O O O Hf Hf Hf O O O O O O O O O O O Tc O O O O O O O O O O Tc Tc O O O O Tc O Tc O O O Zr Zr Tc", "tags": "110001111000001110101000011001101010100010010100000011001001111111111100121211121111221212211211111221221222122112122122212212122222111122121211111111111111111111111111111111111", "positions_angstrom": [[1.11, 8.292, 14.43], [6.678, 2.385, 11.002], [5.775, 4.204, 5.342], [0.482, 7.724, 5.985], [7.397, 4.171, 7.352], [2.676, 3.743, 9.781], [5.287, 0.134, 10.004], [4.734, 5.796, 14.783], [6.295, 3.733, 11.789], [7.151, 4.893, 5.905], [1.87, 5.605, 8.221], [2.647, 4.184, 8.231], [4.549, 8.046, 6.243], [10.038, 4.964, 7.217], [6.847, 2.656, 9.413], [7.722, 5.297, 9.88], [6.543, 6.392, 9.568], [0.224, 9.252, 5.441], [7.445, 7.755, 9.628], [6.677, 8.81, 7.356], [5.512, 1.26, 11.141], [1.114, 0.074, 5.894], [10.056, 5.0, 5.586], [2.691, 8.866, 8.146], [0.391, 0.531, 7.262], [1.252, 4.222, 12.087], [2.596, 3.673, 11.399], [0.072, 7.45, 7.561], [1.223, 1.496, 5.112], [10.222, 5.989, 9.73], [0.257, 1.444, 11.724], [8.544, 4.627, 5.081], [3.164, 9.922, 9.283], [0.797, 4.043, 5.105], [2.77, 2.073, 11.704], [3.434, 2.932, 5.397], [6.768, 10.241, 9.519], [5.918, 7.465, 6.874], [4.088, 4.281, 7.496], [10.306, 6.548, 5.103], [5.62, 5.73, 13.419], [8.363, 1.619, 7.447], [0.286, 5.98, 8.241], [9.624, 3.514, 10.302], [2.669, 10.062, 5.947], [9.184, 5.056, 10.547], [9.507, 0.617, 8.069], [7.537, 9.067, 8.702], [5.611, 6.534, 8.167], [2.092, 7.518, 5.933], [8.942, 9.605, 8.174], [4.738, 3.371, 6.299], [8.09, 1.807, 11.547], [9.744, 1.079, 9.554], [7.131, 2.637, 7.836], [1.788, 3.089, 7.359], [9.39, 5.334, 12.134], [5.706, 2.26, 7.07], [6.842, 6.506, 5.937], [10.173, 0.346, 16.207], [4.233, 0.584, 8.794], [9.523, 1.993, 10.835], [5.334, 5.027, 11.989], [5.507, 6.104, 10.778], [3.819, 4.494, 12.017], [2.047, 10.151, 12.521], [5.686, 3.227, 17.514], [1.889, 0.096, 10.029], [1.732, 0.887, 11.449], [-0.014, 4.54, 13.094], [1.808, 2.898, 5.721], [3.081, 8.616, 6.581], [1.804, 7.91, 21.927], [1.592, 8.711, 25.617], [3.128, 4.71, 20.36], [5.092, 8.708, 25.613], [5.037, 7.664, 21.814], [0.152, 6.935, 21.518], [1.269, 4.07, 18.472], [3.343, 2.311, 25.18], [10.126, 4.959, 20.553], [3.476, 1.102, 21.418], [4.507, 4.164, 15.203], [8.712, 2.465, 21.528], [3.345, 3.781, 23.789], [6.844, 3.779, 23.798], [4.945, 3.755, 20.102], [1.601, 6.268, 25.562], [1.589, 0.339, 21.877], [-0.158, 3.784, 23.801], [6.842, 2.306, 25.184], [1.421, 6.315, 19.885], [5.087, -0.123, 21.953], [8.592, 6.267, 25.569], [3.241, 6.621, 21.469], [-0.214, 1.102, 21.439], [3.322, 1.994, 16.387], [7.726, 1.11, 17.501], [9.008, 0.743, 13.942], [1.596, 3.459, 25.609], [6.846, 1.054, 23.598], [8.521, 9.101, 20.157], [3.35, 6.309, 23.603], [-0.166, 1.058, 23.603], [1.018, 2.794, 20.884], [5.095, 4.898, 24.086], [-0.16, 9.029, 23.804], [6.845, 6.307, 23.607], [5.419, 8.804, 18.122], [3.341, 9.029, 23.797], [8.59, 3.458, 25.617], [3.071, 0.719, 18.142], [4.697, 6.897, 17.849], [3.344, 7.56, 25.19], [5.124, 9.031, 20.27], [-0.158, 7.562, 25.197], [8.592, 4.899, 24.093], [5.093, 2.382, 21.729], [5.093, 1.015, 25.549], [6.842, 7.559, 25.194], [3.341, 1.054, 23.598], [2.812, 6.594, 17.268], [6.844, 9.026, 23.799], [5.094, 6.265, 25.563], [9.906, 1.449, 17.808], [-0.159, 2.311, 25.187], [5.227, 5.085, 21.763], [5.093, 10.143, 24.08], [-0.156, 6.31, 23.612], [8.59, 8.71, 25.621], [1.591, 10.146, 24.086], [5.09, 3.457, 25.61], [6.798, 6.532, 21.515], [6.727, -0.002, 20.007], [5.147, 0.676, 17.448], [1.563, 5.272, 22.054], [1.59, 1.019, 25.554], [8.59, 10.146, 24.087], [6.842, 1.328, 21.492], [1.595, 4.9, 24.087], [3.666, 7.602, 19.64], [8.588, 1.016, 25.56], [1.28, 1.491, 18.308], [8.615, -0.139, 21.93], [5.929, 1.832, 15.083], [5.24, 5.37, 18.941], [10.064, 8.806, 12.15], [3.528, 10.284, 19.923], [2.345, 9.472, 17.654], [9.819, 3.192, 13.648], [0.376, 7.331, 16.987], [6.733, 10.166, 17.376], [8.166, 4.882, 21.961], [5.456, 6.462, 16.044], [9.623, 0.44, 19.654], [8.007, 9.125, 18.1], [0.46, 5.458, 14.33], [3.267, 6.382, 14.541], [9.254, 3.229, 18.983], [6.773, 9.707, 15.786], [3.632, 2.27, 19.641], [1.219, 1.465, 14.348], [1.116, 8.618, 12.725], [10.112, 1.646, 14.831], [7.599, 5.389, 19.663], [8.672, 7.546, 21.655], [4.273, 9.379, 10.411], [-0.127, 8.308, 19.859], [4.915, 2.665, 16.117], [6.853, 2.963, 20.072], [1.383, 4.357, 20.109], [9.785, 2.793, 16.245], [1.85, 7.388, 11.872], [6.835, 7.898, 20.052], [1.523, 6.547, 15.575], [1.479, 7.905, 18.473], [8.416, 4.002, 20.291]]}, "run_times": ["melt and quench of 2 cells with the learned potential PET-MAD, 64 runs (177 atoms): 2,389 to 5,946 s each on 4 vCPUs (AMD EPYC, Intel Xeon).", "r²SCAN relaxation, 128 runs (177 atoms): 175 to 1,146 s each on 16 vCPUs (AMD EPYC, Intel Xeon).", "HSE06 single point, 2 runs (177 atoms): 829 to 1,433 s each on 16 vCPUs (AMD EPYC, Intel Xeon)."]}